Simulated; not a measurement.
{"material": "amorphous Hf₅₉Si₂₃Y₁₈ oxynitride with 24% N", "nominal_atomic_percent": {"Hf": 21.81, "N": 15.13, "O": 47.91, "Si": 8.5, "Y": 6.65}, "how_its_cells_were_made": "The learned potential PET-MAD-S 1.6 cooled 6 melts of about 100 atoms (starting temperature 4300 to 4500 K) at 96 to 99 K/ps, with its pressure corrected to DFT's, to 45% of their starting temperature, and then to 300 K in a few ps. VASP, in r²SCAN+rVV10 without spin, then relaxed each glass's atoms and volume at 0 K. Springs kept the hot anions from pairing. So fast a quench leaves more disorder than a real glass has, and the composition may really crystallise or unmix.", "cell": "Number 1 of 6. One cell's values scatter about the glass's.", "atoms_in_the_cell": {"Hf": 22, "N": 15, "O": 48, "Si": 8, "Y": 7}, "structure": {"method": "A learned potential's quench, last relaxed in r²SCAN+rVV10 by our DFT code.", "cubic_cell_side_angstrom": 10.818, "positions_angstrom": {"Hf": [[8.95, 0.19, 0.61], [0.62, 7.57, 7.08], [2.75, 5.09, 4.25], [3.0, 9.34, 10.18], [7.75, 3.08, 10.36], [9.22, 5.97, 1.71], [2.34, 4.77, 8.3], [10.48, 4.84, 4.85], [4.4, 2.85, 2.72], [8.09, 7.76, 9.78], [1.37, 7.96, 2.87], [2.32, 0.11, 1.99], [0.77, 6.93, 10.54], [1.67, 3.9, 0.84], [3.18, 1.91, 9.49], [4.68, 2.45, 6.34], [5.51, 0.57, 0.75], [6.69, 0.46, 8.37], [6.0, 5.38, 8.04], [9.51, 5.26, 8.0], [6.13, 8.2, 1.31], [10.34, 1.69, 3.13]], "N": [[0.01, 1.71, 7.57], [9.88, 6.5, 6.11], [5.54, 8.49, 3.36], [8.63, 1.71, 4.16], [5.91, 4.05, 6.52], [4.25, 0.76, 2.58], [3.07, 4.32, 2.38], [4.67, 5.86, 4.62], [3.31, 2.9, 7.69], [2.0, 8.91, 1.06], [7.96, 8.57, 5.56], [1.2, 9.57, 6.49], [1.39, 3.11, 9.63], [2.31, 9.74, 3.78], [2.3, 5.61, 10.53]], "O": [[10.03, 10.6, 2.26], [4.91, 9.46, 0.33], [7.11, 9.11, 8.3], [3.57, 3.03, 4.72], [9.53, 3.59, 9.33], [8.11, 7.81, 1.17], [0.44, 0.66, 4.71], [10.78, 7.35, 1.56], [7.94, 4.6, 0.93], [9.27, 4.65, 3.3], [9.16, 9.52, 10.13], [5.38, 7.0, 7.04], [6.05, 2.51, 1.4], [0.54, 5.94, 8.4], [9.57, 6.45, 10.14], [1.61, 4.57, 6.18], [4.15, 5.37, 8.75], [5.05, 0.91, 9.44], [7.57, 2.2, 8.28], [3.11, 7.03, 3.18], [9.5, 3.97, 6.48], [5.87, 0.79, 6.54], [3.91, 9.17, 6.61], [0.01, 4.85, 1.1], [7.37, 5.77, 5.16], [2.52, 10.73, 8.52], [10.31, 1.11, 10.08], [9.04, 2.14, 1.33], [1.13, 8.43, 9.13], [9.59, 8.41, 7.83], [10.75, 8.84, 4.22], [8.81, 7.12, 3.56], [0.6, 3.18, 4.18], [3.76, 3.06, 0.18], [1.31, 1.82, 1.83], [7.84, 6.25, 8.23], [7.13, 10.27, 1.64], [3.94, 8.12, 8.97], [5.95, 3.72, 3.88], [0.98, 6.13, 4.0], [8.64, 10.7, 7.23], [5.31, 6.39, 1.93], [6.27, 4.18, 9.7], [7.31, 0.98, 10.43], [6.25, 7.1, 10.33], [2.6, 6.91, 7.03], [3.15, 0.66, 6.0], [3.07, 0.42, 0.14]], "Si": [[10.75, 2.41, 9.11], [5.99, 4.92, 5.06], [2.7, 10.25, 6.97], [8.25, 9.1, 7.09], [0.97, 9.95, 4.82], [4.75, 7.0, 3.38], [8.47, 7.0, 5.18], [4.0, 7.69, 7.43]], "Y": [[8.77, 1.93, 6.37], [10.64, 10.36, 8.51], [7.72, 3.2, 2.78], [1.52, 2.3, 5.99], [4.51, 10.14, 4.42], [8.56, 9.29, 3.4], [4.58, 5.24, 0.14]]}}, "density": {"method": "The volume that VASP's r²SCAN+rVV10 gave after the learned potential's quench.", "known_error": "It was 4% from the measured density (root mean square) in 45 oxide glasses and dense films.", "g_per_cm3": 7.55}, "thermal_conductivity": {"method": "Calculated by the harmonic theory of Allen and Feldman, in r²SCAN+rVV10 without spin, by our plane-wave PAW DFT code. That relaxed the cell's atoms again at its volume, to 0.003 eV/Å, and found its force constants by perturbation theory, at 500 eV and Γ. They were interpolated to 4×4×4 wavevectors, with the long-ranged forces of the Born charges. A mode's diffusivity sums its couplings to the others by the heat flux, and we gave that sum's delta function a Gaussian's standard deviation of 1.2 meV, which is four spacings of the lower half of the modes. The modes have Bose–Einstein statistics, and the structure is frozen at every temperature. Anharmonicity, the long free paths of sound waves, any electrons' heat and a film's interfaces are left out.", "known_error": "It usually reads low, and it failed its check on films. For about 55 bulk oxide glasses at room temperature, it gave a median 0.8 of the measured value, and 0.65 to 1.1 for eight in ten. About a quarter of those were measured as diffusivities, which we multiplied by our own heat capacities. For 19 oxide and nitride films the median was 0.8 too, but that range was 0.5 to 1.6, and it predicted the changes between one laboratory's films no better than assuming none. In–Zn and In–Ga–Zn oxides read 0.45 to 0.75, and no oxide of Hf or Zr could be checked. Other temperatures are nearly unchecked, and the cold values can be much lower still, as Si₃N₄'s was at 100 K.", "cautions": ["Some of these results are doubtful; see the notes after them."], "at_300_k_w_per_m_k": 0.746, "along_x_y_and_z_at_300_k_w_per_m_k": [0.699, 0.819, 0.721], "by_temperature_w_per_m_k": {"100 K": 0.387, "150 K": 0.521, "200 K": 0.621, "250 K": 0.694, "300 K": 0.746, "400 K": 0.813, "500 K": 0.85, "600 K": 0.873}, "notes_on_the_results": {"cautions": ["In this cell, some interpolated modes away from Γ are imaginary, and are left out."]}}, "dielectric_response": {"method": "Perturbation theory in r²SCAN+rVV10 by our DFT code, on a shifted 2×2×2 mesh, with the ions' part from the harmonic modes at Γ. One soft mode can dominate that part in a cell.", "known_error": "These weren't themselves checked against measurements. In 356 oxide cells both constants were a median 2% above those of a method in VASP, whose static constant erred by about 25% against measured oxides. That one was 1.6 to 1.8 times too high for five of nine films with much La or Zr, and only 0.4 to 0.6 of the four highest measured constants, those of Nb₂O₅, SrTa₂O₆, LaLuO₃ and a bismuth borate.", "electronic_dielectric_constant": 4.48, "static_dielectric_constant": 19.9, "mean_born_charges_e": {"Hf": 4.77, "N": -2.81, "O": -2.43, "Si": 3.42, "Y": 3.77}}, "run_times": ["r²SCAN+rVV10 relaxation, perturbation theory with a field and Allen–Feldman sums in our DFT code (100 atoms): 824 s on 16 vCPUs (AMD EPYC)."]}